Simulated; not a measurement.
{"molecule": "ZnHBr", "what": "The cross section and rate for the ionisation of bromohydridozinc by electrons, with its polarisability, in the gas", "formula": "HBrZn", "about": "Each species is calculated as one molecule in vacuum, in its lowest form found. Molecules are chosen to fill series, and some have never been made.", "series": ["The ions of MHBr, in the gas", "The ions of ZnBrX, in the gas", "The ions of ZnHX, in the gas", "The ions of ZnH₂₋ₙBrₙ, in the gas"], "method": {"structure": "The lowest form found of the neutral, a singlet, from starts that the learned potential OrbMol-v2 proposed. It was relaxed in ωB97X-D3(BJ), in PySCF.", "cross_section": "The binary-encounter-Bethe (BEB) model of Kim and Rudd (Phys. Rev. A 50, 3954), a formula with no fitted constant, on the binding and kinetic energies of Hartree–Fock orbitals from PySCF 2.15.1. Those are in def2-TZVP. The level with the largest share (94%) of the orbital that ωB97X-D3(BJ)'s ion lacks is moved to ωB97M-V's vertical ionisation energy, as is any that lies above that, and the others keep Hartree–Fock's energies, which are often too deep. The rates depend strongly on those levels, so they're rougher than the peak. It's the total over all the ions that a collision gives, but leaves out excitation followed by autoionisation. Orbitals of like energies are listed together. Atoms beyond Ne have that basis uncontracted, and SBKJC core potentials, after Huo and Kim (Chem. Phys. Lett. 319, 576). Ionisation from those cores is left out.", "on_G₀W₀'s_levels": "The same sum, on ωB97X-D3(BJ)'s orbitals in that basis, with their binding energies from PySCF's G₀W₀ (density-fitted, by analytic continuation), and with no level moved. Each estimates a band of the photoelectron spectrum, without spin–orbit coupling, though beyond about 20 eV a real band often breaks up into satellites. Levels that DFT puts deeper than 40 eV only keep DFT's energies, and are marked so. A level's make-up is Löwdin's, in the free atoms' orbitals.", "dipole_and_polarisability": "ωB97M-V without its VV10 term, in PySCF, with all electrons in x2c-TZVPPall and diffuse functions. The polarisability is the electronic part alone, from the dipole in small static fields."}, "checks_against_measurements": ["On 13 measured peak cross sections of main-group molecules (etchants, CO2 and halides of Si, Ga, Ge and Sn), BEB on Hartree–Fock's levels is off by a mean of 1.54 Å² (20.6%), and it misses the limits that were set beforehand (20% in values, 50% in their differences, and 85% of those with the right sign). Its mean signed error is -9.8%, and its largest is 3.71 Å². Its differences between related molecules are 38% off, and 10 of the 11 that are clearly not zero have the right sign. On those 13, BEB on G₀W₀'s levels is off by 22.7%, and misses the limits too. On 7 more (alcohols, oxides of nitrogen and C2H2), which are too few to judge, the two are off by 12.5% and 20.6%, or 16.1% and 19.5% with a rough value for SiMe4.", "The rates, and the cross sections away from the peak, aren't checked.", "On 240 measured photoelectron bands up to 20 eV, of 50 small closed-shell molecules with no metal (matched in order), G₀W₀ is off by a mean of 0.24 eV (1.6%) and at most 1.0 eV, which passes the limit of 3% that was set beforehand. On 58 measured first bands of closed shells, many with heavy atoms, G₀W₀ is off by a mean of 0.15 eV (1.3%) and at most 0.5 eV, which passes the limit of 3% that was set beforehand. Radicals' aren't checked.", "On 16 measured polarisabilities (of hydrides, halides, three metallocenes and OsO4), ωB97M-V is off by a mean of 0.31 Å³ (3.6%), which passes the limit of 6% that was set beforehand, as do its trends. It had no case like this one, so this counts as unchecked."], "vertical_ionisation_energy_eV": {"ωB97M-V": 10.63, "PBE0-D3(BJ)": 10.67, "r²SCAN-D4": 10.7, "B2GP-PLYP-D3(BJ)": 10.65, "CCSD(T)": 10.69}, "Hartree–Fock_orbitals_[binding_eV,kinetic_eV,electrons]": [[11.1, 19.4, 4, "moved to the ionisation energy"], [11.9, 18.3, 2], [13.4, 26.6, 2], [22.7, 297.0, 10], [27.5, 21.3, 2], [107.4, 151.2, 6], [159.6, 79.2, 2]], "BEB_cross_section_Å²": {"12 eV": 0.427, "15 eV": 1.76, "20 eV": 3.63, "30 eV": 5.78, "50 eV": 7.29, "70 eV": 7.45, "100 eV": 7.09, "200 eV": 5.62, "500 eV": 3.45, "1000 eV": 2.18}, "its_peak": {"eV": 65, "Å²": 7.46}, "BEB_rate_coefficient_for_Maxwellian_electrons_m³_per_s": {"kT = 2 eV": {"value": 2.5e-16, "with_the_methods'_highest_and_lowest_ionisation_energies": [2.4e-16, 2.5e-16]}, "kT = 3 eV": {"value": 2.1e-15, "with_the_methods'_highest_and_lowest_ionisation_energies": [2e-15, 2.1e-15]}, "kT = 5 eV": {"value": 1.3e-14, "with_the_methods'_highest_and_lowest_ionisation_energies": [1.3e-14, 1.3e-14]}, "kT = 10 eV": {"value": 6e-14, "with_the_methods'_highest_and_lowest_ionisation_energies": [6e-14, 6e-14]}}, "on_G₀W₀'s_levels": {"G₀W₀_levels_[binding_eV,kinetic_eV,electrons,make-up]": [[10.8, 22.0, 4, "98% Br 4p"], [11.6, 19.1, 2, "51% Br 4p, 43% H 1s"], [13.1, 41.6, 2, "37% Zn 4s, 32% Br 4p"], [18.2, 266.8, 2, "89% Zn 3d"], [18.2, 302.9, 8, "100% Zn 3d"], [23.8, 16.6, 2, "93% Br 4s"], [91.5, 150.5, 6, "100% Zn 3p", "DFT's"], [138.8, 78.8, 2, "100% Zn 3s", "DFT's"]], "BEB_cross_section_Å²": {"12 eV": 0.373, "15 eV": 1.65, "20 eV": 3.46, "30 eV": 5.78, "50 eV": 7.45, "70 eV": 7.7, "100 eV": 7.42, "200 eV": 6.02, "500 eV": 3.78, "1000 eV": 2.4}, "its_peak": {"eV": 68, "Å²": 7.7}, "BEB_rate_coefficient_for_Maxwellian_electrons_m³_per_s": {"kT = 2 eV": 2.3e-16, "kT = 3 eV": 1.9e-15, "kT = 5 eV": 1.2e-14, "kT = 10 eV": 6e-14}, "agreement": "Its first level, at 10.79 eV, is within 1% of ωB97M-V's vertical ionisation energy without its spin–orbit shift. Its peak is 3% above that on Hartree–Fock's levels, and its rate at kT = 3 eV is 7% below theirs."}, "in_ωB97M-V": {"dipole_moment_D": 1.63, "mean_polarisability_Å³": 7.11}, "atoms_in_ωB97X-D3(BJ)_Å": "Zn 0.000 0.000 0.000; H -1.167 0.514 0.832; Br 1.714 -0.758 -1.221", "run_times": ["ωB97X-D3(BJ) relaxations of a neutral species, with its vibrations, and its single points in four functionals and with spin–orbit coupling, and its ions at that structure, its Hartree–Fock orbitals and its dipole in small fields, in PySCF (3 atoms): 110 s on 4 vCPUs (AMD EPYC).", "ωB97X-D3(BJ) single points of a neutral and its cation, with the neutral's Hartree–Fock orbitals and G0W0 levels, in PySCF (3 atoms): 21 s on 4 vCPUs (AMD EPYC)."]}